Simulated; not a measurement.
{"formula": "Hf2NiC", "space_group": "Cmcm", "property": "relaxed structure and formation energy", "method": {"name": "r²SCAN", "program": "dft", "known_error": "On alloys and other crystals with few anions or none in our tests, it missed measured formation enthalpies by 0.05 eV per atom and volumes by 1.5% on average. Its competing phases and elements may have used any of our builds. Put on one zero, their energies agreed within 0.13 meV per atom in nine of ten, but about one magnetic run in fifty ended in another state."}, "notes": ["A learned potential took the relaxation's first steps, and DFT finished it. No distortion of lower symmetry was looked for, except any that an order of spins or orbitals brings, so the crystal may be unstable against one.", "The values with spin–orbit coupling rest on a further run, with no atom moved. All the others leave it out.", "The hull is built from a list of measured and predicted phases of these elements, in the same method. Most of those were relaxed by a learned potential and then loosely by DFT, which in a few left the potential's cell as it was.", "In our tests the cohesive energies of 22 transition metals missed by 0.4 eV per atom on average, and a compound carries its elements' errors in proportion.", "The states at the Fermi level are averaged over about 0.1 eV.", "A label such as Hf1 counts that element's sites, in the structure's order.", "Our list of phases has no other structure of this formula, so none was compared."], "structure": {"cell": {"a": 3.344, "b": 20.292, "c": 3.391}, "sites": [["Hf", "4c", 0, 0.0828, 0.25], ["Hf", "4c", 0, 0.304, 0.25], ["Ni", "4c", 0, 0.4584, 0.25], ["C", "4c", 0, 0.1929, 0.25]], "relaxed_in": "r²SCAN", "before_relaxation": {"source": "a calculated one from the Alexandria database", "space_group": "Cmcm", "cell": {"a": 3.333, "b": 20.492, "c": 3.412}, "sites": [["Hf", "4c", 0, 0.0845, 0.25], ["Hf", "4c", 0, 0.3035, 0.25], ["Ni", "4c", 0, 0.4583, 0.25], ["C", "4c", 0, 0.1932, 0.25]]}}, "values": {"formation_energy_eV_per_atom": -0.751, "energy_above_hull_meV_per_atom": 46, "cohesive_energy_eV_per_atom": 7.0, "band_gap_eV": 0.0, "states_at_fermi_level_per_eV_per_atom": 0.4, "unenhanced_sommerfeld_coefficient_mJ_per_K2_per_mol_of_atoms": 0.95, "density_g_per_cm3": 12.35, "volume_Å3_per_atom": 14.38, "magnetic_order": "none", "formation_energy_with_spin_orbit_eV_per_atom": -0.754, "band_gap_with_spin_orbit_eV": 0.0, "states_at_fermi_level_with_spin_orbit_per_eV_per_atom": 0.4, "dimensions_of_bonding": 3, "is_polar": false, "nearest_neighbours_Å": {"Hf–C": 2.24, "Ni–Ni": 2.39}, "neighbours": {"Hf1": "1 C at 2.24 Å, 6 Ni (4 at 2.52 and 2 at 3.03 Å) and 8 Hf (4 at 3.31, 2 at 3.34 and 2 at 3.39 Å)", "Hf2": "5 C (1 at 2.25 and 4 at 2.38 Å), 1 Ni at 3.13 Å and 12 Hf at 3.24 to 3.39 Å", "Ni": "2 Ni at 2.39 Å and 7 Hf (4 at 2.52, 2 at 3.03 and 1 at 3.13 Å)", "C": "6 Hf (1 at 2.24, 1 at 2.25 and 4 at 2.38 Å) [CHf₆ octahedron]"}, "lowest_mixture_of_other_formulas": [{"formula": "Hf6C5", "space_group": "C2/m", "share_of_atoms": 0.55, "formation_energy_eV_per_atom": -1.04, "structure_is_from": "Alexandria"}, {"formula": "HfNi", "space_group": "Cmcm", "share_of_atoms": 0.35, "formation_energy_eV_per_atom": -0.5, "structure_is_from": "the Materials Project"}, {"formula": "HfNi3", "space_group": "R-3m", "share_of_atoms": 0.1, "formation_energy_eV_per_atom": -0.498, "structure_is_from": "the Materials Project"}], "energy_above_that_mixture_meV_per_atom": 46}, "notes_on_the_results": {"notes": ["Through its 1 C, Hf1 shares corners with 5 Hf (Hf–C–Hf 92 to 180°). Through its 5 C, Hf2 shares edges with 8 Hf, and corners with 9 Hf (Hf–C–Hf 92 to 180°). That count leaves out Ni.", "The formation energy is relative to hcp Hf, ferromagnetic fcc Ni and graphite.", "No lower state came from starting with parallel or opposed spins."]}, "run_times": {"relaxation_and_ground_state": ["The learned potential PET-OMat, first guess at the structure, which DFT may not use (8 atoms): 11 s on 4 vCPUs (Intel Xeon).", "r²SCAN single point, 8 runs (8 atoms): from 15 s (100 k-points, spin-polarised) to 37 s (432 k-points, spin-polarised, light settings) on 4 vCPUs (AMD EPYC), summing to 2.9 min.", "r²SCAN single point, 4 runs (16 atoms, spin-polarised, light settings): from 21 s to 40 s (both of those: 216 k-points) on 16 vCPUs, summing to 2.0 min.", "r²SCAN relaxation, 2 runs (8 atoms): 10 s (432 k-points, 5 steps) and 14 s (810 k-points, 4 steps) on 16 vCPUs (AMD EPYC).", "r²SCAN single point with band energies (8 atoms, 480 k-points, bands at 333 k-points): 13 s on 16 vCPUs (AMD EPYC).", "r²SCAN single point with density of states (8 atoms, 243 k-points, 1,944-point k-mesh for the density of states): 10 s on 16 vCPUs (AMD EPYC).", "r²SCAN+SOC single point with density of states (8 atoms, 243 k-points, 1,944-point k-mesh for the density of states): 44 s on 16 vCPUs (AMD EPYC).", "Together these used 68 vCPU-minutes."]}}